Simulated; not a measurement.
{"formula": "HfCrAs", "space_group": "P-62m", "property": "magnetic ordering temperature, exchange couplings and magnons", "method": {"name": "r²SCAN linear response, with a classical Monte Carlo", "program": "The DFT code and UppASD 6.0.2"}, "notes": ["The spins are turned slightly, with all the electrons free to relax, and the energy is mapped on E = −Σ J e·e over pairs of unit vectors, so a positive J favours parallel spins.", "The model leaves out anisotropy, which can hold a collinear order against a small gain.", "The Curie–Weiss temperature is much rougher than an ordering temperature, and can have the wrong sign where couplings compete.", "A coupling's neighbours are the number of such pairs that an atom of its first site has, on average.", "The values leave out spin–orbit coupling.", "The remaining notes are on the crystal's structure and ground state.", "r²SCAN puts the magnetic metals Cr, Fe and Co too low in energy beside many of their compounds, so one that has been made can seem unstable, most of all where that element is among its competing phases.", "r²SCAN can give a metal moments that are too large, or that the real one lacks, and can choose the wrong order.", "r²SCAN's large moments on Cr made several metals' volumes over 5% too large in our tests."], "caution": "Some of these results are doubtful; see the notes after them.", "values": {"curie_temperature_K": null, "mean_field_temperature_K": null, "curie_weiss_temperature_K": 298, "model_keeps_the_order": false, "magnon_bandwidth_meV": null, "mean_spins_with_what_they_induce_μB": {"Cr": 2.51}, "chief_couplings": [{"pair": "Cr–Cr", "distance_Å": 2.89, "neighbours": 2, "J_meV": -60.8}, {"pair": "Cr–Cr", "distance_Å": 3.73, "neighbours": 2, "J_meV": 68.6}, {"pair": "Cr–Cr", "distance_Å": 4.47, "neighbours": 4, "J_meV": 11.4}, {"pair": "Cr–Cr", "distance_Å": 4.72, "neighbours": 4, "J_meV": -13.2}, {"pair": "Cr–Cr", "distance_Å": 5.83, "neighbours": 8, "J_meV": 12.2}, {"pair": "Cr–Cr", "distance_Å": 6.74, "neighbours": 2, "J_meV": -12.9}, {"pair": "Cr–Cr", "distance_Å": 6.74, "neighbours": 4, "J_meV": -2.2}]}, "structure": {"cell": {"a": 6.74, "c": 3.732}, "sites": [["Hf", "3f", 0.4114, 0, 0], ["Cr", "3g", 0.7521, 0, 0.5], ["As", "1a", 0, 0, 0], ["As", "2d", "1/3", "2/3", 0.5]], "relaxed_in": "r²SCAN", "starting_structure": "a calculated one from the Alexandria database"}, "ground_state": {"method": "r²SCAN", "program": "dft", "energy_above_hull_meV_per_atom": 130, "magnetic_order": "ferromagnetic"}, "notes_on_the_results": {"notes": ["In this calculation it is a metal. The moment on Hf (0.26 μB) counts as induced, and not as a spin. Induced moments are by Hirshfeld's partitioning.", "All of one atom's couplings add up to: Cr +77.1 meV. The model fades them out between 12 and 24 Å, and each sum is of the faded ones, though the chief couplings are given whole.", "Cooled in UppASD, the model ends in a spiral or canted state, 120 meV per spin below this order. That gain is 74.9% of the cooled state's energy. In that state the Cr–Cr pairs at 2.89 Å that are parallel in this order have a mean cosine of −0.50, and the Cr–Cr pairs at 4.72 Å that are parallel in this order have a mean cosine of −0.50.", "In a classical Monte Carlo (UppASD) the cooled state orders at 698 K, against 1190 K in mean field. Since that state isn't the collinear order that was calculated, neither of its temperatures is given as a value. Couplings from small turns may not hold so far from the calculated order, so they suggest only that turning some spins would lower it.", "The response is on a k-mesh of 832 points, with a smearing of 0.1 eV.", "A metal's distant couplings converge slowly. In our test on 142 metals of up to 16 atoms, by the force theorem, a k-mesh 1.5 times as fine, with the couplings faded out by 36 Å, changed the mean-field temperature by a median 1%. It changed those stiffnesses and magnon speeds that we would give as values by a median 3%, and one in ten by over 14%, and it reversed the order's stability against small turns in 9 of the metals."]}, "run_times": {"this_property": ["r²SCAN single point (9 atoms, 112 k-points, spin-polarised, light settings): 23 s on 4 vCPUs (Intel Xeon).", "r²SCAN single point with exchange couplings (9 atoms, 832 k-points, spin-polarised): 17 min on 16 vCPUs (Intel Xeon).", "UppASD, classical Heisenberg Monte Carlo temperature scan with the model's ground state (3 spins and 1,773 couplings per cell, supercells of some thousands of spins): 4.6 min on 4 vCPUs (Intel Xeon).", "Together these used 4.8 vCPU-hours."]}}